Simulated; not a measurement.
{"formula": "NaC2O2", "space_group": "P2_1/c", "property": "band gap", "method": {"name": "HSE06, without phonons or spin–orbit coupling, but for the values that name the coupling", "program": "dft", "known_error": "In our tests on crystals other than halides to which it gave 4 to 6 eV, HSE06 missed 14 measured band gaps by 0.4 eV on average, nearly always too narrow, and 28 edges of absorption by as much, either way."}, "values": {"band_gap_eV": 4.06, "gap_type": "direct", "valence_top_at": "Γ", "conduction_bottom_at": "Γ", "least_direct_gap_eV": 4.06, "band_gap_with_spin_orbit_eV": 4.06}, "structure": {"cell": {"a": 3.476, "b": 6.79, "c": 10.266, "beta": 91.38}, "sites": [["Na", "4e", 0.2098, 0.0614, 0.3492], ["C", "4e", 0.3884, 0.6418, 0.4999], ["C", "4e", 0.4009, 0.0193, 0.9047], ["O", "4e", 0.2595, 0.6865, 0.0048], ["O", "4e", 0.2846, 0.0507, 0.79]], "relaxed_in": "r²SCAN", "starting_structure": "a calculated one from the Materials Project"}, "ground_state": {"method": "r²SCAN", "program": "dft", "energy_above_hull_meV_per_atom": 265, "band_gap_eV": 2.89, "magnetic_order": "none"}, "notes_on_the_results": {"notes": ["Spin–orbit coupling doesn't change the gap in r²SCAN on this structure, and so is taken not to change HSE06's."]}, "run_times": {"this_property": ["HSE06 single point with band energies (20 atoms, 48 k-points, bands at 4 k-points): 20 s on 16 vCPUs (AMD EPYC).", "r²SCAN+SOC single point with band energies (20 atoms, 40 k-points, with a search for the band edges over many further k-points): 15 s on 16 vCPUs (Intel Xeon).", "Together these used 9.3 vCPU-minutes.", "Of these, the runs added for a study of the band edges with spin–orbit coupling (methods run: r²SCAN+SOC) used 4.0 vCPU-minutes.", "A calculation may also rest on runs that weren't added for it."]}}